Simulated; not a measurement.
{"formula": "YMgAlSe4", "space_group": "Imma", "property": "point defect", "of": {"defect": "Ca on Y's site"}, "method": {"name": "HSE06 supercell at one k-point, with the atoms held where r²SCAN+rVV10 left them after a search in PBEsol, and corrected for its size", "program": "VASP 6.6.1, with our DFT code for the band gap and the permittivities, and pydefect 0.10.1 for the correction", "known_error": "Only two deep acceptors' levels were checked, which were 0.06 and 0.13 eV deeper than measured; it binds localised holes less deeply than our study in r²SCAN, by up to 2 eV in the widest gaps."}, "notes": ["Charges from +1 to −1 were calculated, in a supercell of 56 atoms whose images lie 11.1 Å apart. There, at one mean-value k-point, away from Γ, VASP relaxed eight defect structures with PBEsol, and then, with r²SCAN+rVV10, the best at each charge that the defect held. A relaxation stops, often at its first step in the second functional, once it is predicted to gain under 4 meV more in the first or 8 meV in the second, and that gain is counted. One that runs out of steps may have up to 50 meV left. The size correction (after Kumagai and Oba) uses a static permittivity of 11.8 to 13.5 by axis.", "Only the nearest neighbours are listed, so longer bonds may be left out."], "caution": "Some of these results are doubtful; see the notes after them.", "values": {"host_band_gap_eV": 1.4, "stable_charges": [0, -1], "further_charges_may_be_stable": true, "transition_levels": [{"charges": "0/-1", "above_valence_band_eV": null, "below_conduction_band_eV": null}]}, "structure": {"cell": {"a": 7.867, "b": 7.874, "c": 11.121}, "sites": [["Y", "4c", 0.25, 0.25, 0.25], ["Mg", "4a", 0, 0, 0], ["Al", "4e", 0, 0.25, 0.619], ["Se", "8h", 0, 0.0065, 0.7524], ["Se", "8i", 0.2408, 0.25, 0.9963]], "relaxed_in": "r²SCAN+rVV10", "starting_structure": "a calculated one from the Alexandria database"}, "ground_state": {"method": "r²SCAN+rVV10", "program": "our DFT code", "energy_above_hull_meV_per_atom": 58, "magnetic_order": "none"}, "notes_on_the_results": {"notes": ["VASP then ran HSE06 on two of the defect's structures and on the perfect cell, with the atoms held. Those are the states that were stable in r²SCAN or might become so, and the hybrid hasn't tested any other charge. The valence-band top is the perfect cell's highest level, moved by r²SCAN's step from its k-point to the true top, and the gap of 1.4 eV is HSE06's by our DFT code.", "As the Fermi level rises through the gap, the defect's charge goes from 0 to −1. (0/−1) isn't settled: at a charge of 0, the study in r²SCAN, with self-interaction taken out, traps its hole, and the hybrid binds it less than that study does, and by under 0.6 eV if at all, on a structure from that study. It isn't known whether the defect can turn positive.", "Counting from the valence-band top, the study from r²SCAN+rVV10's energies, in the same gap, has (0/−1) at 0.37 eV. That study's energy at a charge of 0 isn't plain r²SCAN's, whose self-interaction tends to spread a carrier. The trapped hole's energy is taken from its orbital, as calculated in the same structure without that carrier.", "At a charge of −1, it has 6 Se at 2.86 Å, where Y had 6 Se at 2.82 Å.", "With self-interaction taken out, the study in r²SCAN traps a hole 0.37 eV from the valence-band top, at a charge of 0. Methods can differ by half an eV or more on such a carrier, even on one structure.", "These further numbers aren't settled. A state at a charge of 0 isn't counted, since a carrier is bound less than in r²SCAN with its self-interaction taken out. If it is counted, then by HSE06's own states, at 0 and −1, (0/−1) lies 0.12 eV above the valence-band top. The energy of so spread a hole depends on the cell. At its one k-point, the perfect crystal's highest filled level lies 0.10 eV below the valence-band top, and the hole gains up to 0.09 eV by exchange with itself.", "No starting structure put a second hole into the first one's distortion, so a state with two may lie lower than any here, which would deepen its level or add one.", "The remaining notes are on the crystal's structure and ground state.", "At its size, the gap in r²SCAN+rVV10 is typically 20 to 40% too narrow, by our tests, and can be under half the real one."]}, "run_times": {"this_property": ["Our DFT code, r²SCAN single point, 2 runs (14 atoms): 8 s (3×3×3 k-mesh) and 18 s (5×5×5 k-mesh) on 4 vCPUs (AMD EPYC).", "Our DFT code, r²SCAN single point with band energies (14 atoms, 3×3×3 k-mesh, bands at 47 k-points): 10 s on 16 vCPUs (AMD EPYC).", "Our DFT code, r²SCAN single point with band energies, 2 runs (14 atoms): 11 s (3×3×3 k-mesh, bands at 5 k-points) and 13 s (4×4×4 k-mesh, bands at 4 k-points) on 4 vCPUs.", "Our DFT code, HSE06 single point (14 atoms, 48 k-points): 2.2 min on 16 vCPUs (Intel Xeon).", "Our DFT code, r²SCAN DFPT Γ-point phonons, permittivity and Born charges with their ground state (14 atoms, 72 k-points, further k-points of its own for the field's response): 60 s on 16 vCPUs (AMD EPYC).", "pydefect, finite-size charge corrections, 12 runs: 2 to 4 s each on 4 vCPUs, summing to 26 s.", "Its runs, timed or not, include those on the perfect crystal, and the semilocal search for the defect's structures."]}}